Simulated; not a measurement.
{"series": "A molecule breaks one of a surface atom's bonds (the etchant: NH₃; the proton's relay: none; the surface: Ge(100)-(2×1), with one H on each dimer atom; the site: 1; the atom's end groups: H; the atom's bonds to the solid: 3; the kind of bond: one to the solid)", "what_changes": "the bond", "about": "These values are gathered from the members' own records, and the series may have further members that aren't given here. A pair of members is compared in the methods that have both. The methods disagree on it if two put it in opposite orders, each by more than any stated margin, and it's otherwise too close to tell if one is within that margin. Signs are counted likewise. A percentage is null where the mean size is within the margin. Agreement between methods doesn't show that they're right.", "quantities": [{"quantity": "the barrier from the lowest earlier minimum on the surface to the saddle, in eV", "methods_and_checks": ["Plane-wave PAW DFT on slabs in VASP 6.6.1, with no zero-point terms. A learned potential proposed the structures, r²SCAN+rVV10 converged them, and any other method is a single point on those. Where 17 saddles from the same search were set against experiments, mostly for small molecules on silicon and metals, r²SCAN+rVV10's energy from the gas was off by 0.38 eV on average (70% of their mean size), and too low in 16. Against seven measured activation energies of eliminations from silanes, halodisilanes and germanes in the gas, r²SCAN+rVV10 with zero-point terms was off by 0.18 eV on average (8%), and missed our mark on the changes between like reactions (0.28 eV off, or about 100% of their mean size). On those molecules ωB97M-V (7%) and CCSD(T) (5%) met our marks. The highest step of one atom's removal didn't predict the measured activation energies of eight whole etches of Si and SiO₂, and missed our mark. Three of those, all by halogens or their atoms, had a stage for which no path to a stable product was found, and the other five were off by 0.8 eV on average (about 80%). These checks, and any counts of repeated searches, are from calculations in our DFT code, another code. The quickest 26 of 28 steps that were searched afresh in both codes had the same sort of outcome, though in one a search found only a part of the path. Their r²SCAN+rVV10 barriers and other energies differed by a mean 0.018 eV (under 2%), and by at most 0.05 eV but for two reaction energies (0.13 and 0.28 eV), whose searches probably found different products. The other 2 weren't compared. RPBE has no dispersion term, so can put a state that dispersion binds, as it does a large adsorbed molecule, far too high. The methods' agreement is therefore also counted without it. A value “on a cluster” is a hybrid's on the slab, corrected to the named method on a cluster that is cut from it, and so isn't independent of that hybrid's."], "members": [{"member": "to *Ge (a back bond)", "r²SCAN+rVV10": 1.71, "HSE06-D3(BJ)": 1.81, "rev-vdW-DF2": 1.65, "RPBE": 1.73, "ωB97M-V on a cluster": 1.91}, {"member": "to *GeH (a dimer bond)", "r²SCAN+rVV10": 1.08, "HSE06-D3(BJ)": 1.11, "rev-vdW-DF2": 0.94, "RPBE": 0.99}], "agreement": {"margin": 0.03, "all methods but RPBE and ωB97M-V on a cluster": {"on_each_member's_sign": {"agree": 2, "disagree": 0}, "on_each_pair's_order": {"agree": 1, "disagree": 0}}, "all methods": {"on_each_member's_sign": {"agree": 2, "disagree": 0}, "on_each_pair's_order": {"agree": 1, "disagree": 0}}, "HSE06-D3(BJ) against r²SCAN+rVV10": {"on_each_member's_sign": {"agree": 2, "disagree": 0}, "on_each_pair's_order": {"agree": 1, "disagree": 0}, "mean_difference": 0.065, "mean_absolute_difference_as_percent_of_the_mean_size": 4.7, "mean_absolute_difference_in_changes_between_members_as_percent_of_their_mean_size": 11.1}, "rev-vdW-DF2 against r²SCAN+rVV10": {"on_each_member's_sign": {"agree": 2, "disagree": 0}, "on_each_pair's_order": {"agree": 1, "disagree": 0}, "mean_difference": -0.1, "mean_absolute_difference_as_percent_of_the_mean_size": 7.2, "mean_absolute_difference_in_changes_between_members_as_percent_of_their_mean_size": 12.7}, "RPBE against r²SCAN+rVV10": {"on_each_member's_sign": {"agree": 2, "disagree": 0}, "on_each_pair's_order": {"agree": 1, "disagree": 0}, "mean_difference": -0.035, "mean_absolute_difference_as_percent_of_the_mean_size": 3.9, "mean_absolute_difference_in_changes_between_members_as_percent_of_their_mean_size": 17.5}}}, {"quantity": "the largest rise on the whole way from the reactants to the products, any desorption included, in eV", "methods_and_checks": ["Plane-wave PAW DFT on slabs in VASP 6.6.1, with no zero-point terms. A learned potential proposed the structures, r²SCAN+rVV10 converged them, and any other method is a single point on those. Where 17 saddles from the same search were set against experiments, mostly for small molecules on silicon and metals, r²SCAN+rVV10's energy from the gas was off by 0.38 eV on average (70% of their mean size), and too low in 16. Against seven measured activation energies of eliminations from silanes, halodisilanes and germanes in the gas, r²SCAN+rVV10 with zero-point terms was off by 0.18 eV on average (8%), and missed our mark on the changes between like reactions (0.28 eV off, or about 100% of their mean size). On those molecules ωB97M-V (7%) and CCSD(T) (5%) met our marks. The highest step of one atom's removal didn't predict the measured activation energies of eight whole etches of Si and SiO₂, and missed our mark. Three of those, all by halogens or their atoms, had a stage for which no path to a stable product was found, and the other five were off by 0.8 eV on average (about 80%). These checks, and any counts of repeated searches, are from calculations in our DFT code, another code. The quickest 26 of 28 steps that were searched afresh in both codes had the same sort of outcome, though in one a search found only a part of the path. Their r²SCAN+rVV10 barriers and other energies differed by a mean 0.018 eV (under 2%), and by at most 0.05 eV but for two reaction energies (0.13 and 0.28 eV), whose searches probably found different products. The other 2 weren't compared. RPBE has no dispersion term, so can put a state that dispersion binds, as it does a large adsorbed molecule, far too high. The methods' agreement is therefore also counted without it. A value “on a cluster” is a hybrid's on the slab, corrected to the named method on a cluster that is cut from it, and so isn't independent of that hybrid's."], "members": [{"member": "to *Ge (a back bond)", "r²SCAN+rVV10": 1.71, "HSE06-D3(BJ)": 1.81, "rev-vdW-DF2": 1.65, "RPBE": 1.86, "ωB97M-V on a cluster": 1.91}, {"member": "to *GeH (a dimer bond)", "r²SCAN+rVV10": 1.08, "HSE06-D3(BJ)": 1.11, "rev-vdW-DF2": 0.94, "RPBE": 1.11}], "agreement": {"margin": 0.03, "all methods but RPBE and ωB97M-V on a cluster": {"on_each_member's_sign": {"agree": 2, "disagree": 0}, "on_each_pair's_order": {"agree": 1, "disagree": 0}}, "all methods": {"on_each_member's_sign": {"agree": 2, "disagree": 0}, "on_each_pair's_order": {"agree": 1, "disagree": 0}}, "HSE06-D3(BJ) against r²SCAN+rVV10": {"on_each_member's_sign": {"agree": 2, "disagree": 0}, "on_each_pair's_order": {"agree": 1, "disagree": 0}, "mean_difference": 0.065, "mean_absolute_difference_as_percent_of_the_mean_size": 4.7, "mean_absolute_difference_in_changes_between_members_as_percent_of_their_mean_size": 11.1}, "rev-vdW-DF2 against r²SCAN+rVV10": {"on_each_member's_sign": {"agree": 2, "disagree": 0}, "on_each_pair's_order": {"agree": 1, "disagree": 0}, "mean_difference": -0.1, "mean_absolute_difference_as_percent_of_the_mean_size": 7.2, "mean_absolute_difference_in_changes_between_members_as_percent_of_their_mean_size": 12.7}, "RPBE against r²SCAN+rVV10": {"on_each_member's_sign": {"agree": 2, "disagree": 0}, "on_each_pair's_order": {"agree": 1, "disagree": 0}, "mean_difference": 0.09, "mean_absolute_difference_as_percent_of_the_mean_size": 6.5, "mean_absolute_difference_in_changes_between_members_as_percent_of_their_mean_size": 19.0}}}, {"quantity": "the saddle's energy from the gas, in eV", "methods_and_checks": ["Plane-wave PAW DFT on slabs in VASP 6.6.1, with no zero-point terms. A learned potential proposed the structures, r²SCAN+rVV10 converged them, and any other method is a single point on those. Where 17 saddles from the same search were set against experiments, mostly for small molecules on silicon and metals, r²SCAN+rVV10's energy from the gas was off by 0.38 eV on average (70% of their mean size), and too low in 16. Against seven measured activation energies of eliminations from silanes, halodisilanes and germanes in the gas, r²SCAN+rVV10 with zero-point terms was off by 0.18 eV on average (8%), and missed our mark on the changes between like reactions (0.28 eV off, or about 100% of their mean size). On those molecules ωB97M-V (7%) and CCSD(T) (5%) met our marks. The highest step of one atom's removal didn't predict the measured activation energies of eight whole etches of Si and SiO₂, and missed our mark. Three of those, all by halogens or their atoms, had a stage for which no path to a stable product was found, and the other five were off by 0.8 eV on average (about 80%). These checks, and any counts of repeated searches, are from calculations in our DFT code, another code. The quickest 26 of 28 steps that were searched afresh in both codes had the same sort of outcome, though in one a search found only a part of the path. Their r²SCAN+rVV10 barriers and other energies differed by a mean 0.018 eV (under 2%), and by at most 0.05 eV but for two reaction energies (0.13 and 0.28 eV), whose searches probably found different products. The other 2 weren't compared. RPBE has no dispersion term, so can put a state that dispersion binds, as it does a large adsorbed molecule, far too high. The methods' agreement is therefore also counted without it. A value “on a cluster” is a hybrid's on the slab, corrected to the named method on a cluster that is cut from it, and so isn't independent of that hybrid's."], "members": [{"member": "to *Ge (a back bond)", "r²SCAN+rVV10": 1.44, "HSE06-D3(BJ)": 1.53, "rev-vdW-DF2": 1.4, "RPBE": 1.86, "ωB97M-V on a cluster": 1.62}, {"member": "to *GeH (a dimer bond)", "r²SCAN+rVV10": 0.81, "HSE06-D3(BJ)": 0.84, "rev-vdW-DF2": 0.68, "RPBE": 1.11, "ωB97M-V on a cluster": 0.95}], "agreement": {"margin": 0.03, "all methods but RPBE and ωB97M-V on a cluster": {"on_each_member's_sign": {"agree": 2, "disagree": 0}, "on_each_pair's_order": {"agree": 1, "disagree": 0}}, "all methods": {"on_each_member's_sign": {"agree": 2, "disagree": 0}, "on_each_pair's_order": {"agree": 1, "disagree": 0}}, "HSE06-D3(BJ) against r²SCAN+rVV10": {"on_each_member's_sign": {"agree": 2, "disagree": 0}, "on_each_pair's_order": {"agree": 1, "disagree": 0}, "mean_difference": 0.06, "mean_absolute_difference_as_percent_of_the_mean_size": 5.3, "mean_absolute_difference_in_changes_between_members_as_percent_of_their_mean_size": 9.5}, "rev-vdW-DF2 against r²SCAN+rVV10": {"on_each_member's_sign": {"agree": 2, "disagree": 0}, "on_each_pair's_order": {"agree": 1, "disagree": 0}, "mean_difference": -0.085, "mean_absolute_difference_as_percent_of_the_mean_size": 7.6, "mean_absolute_difference_in_changes_between_members_as_percent_of_their_mean_size": 14.3}, "RPBE against r²SCAN+rVV10": {"on_each_member's_sign": {"agree": 2, "disagree": 0}, "on_each_pair's_order": {"agree": 1, "disagree": 0}, "mean_difference": 0.36, "mean_absolute_difference_as_percent_of_the_mean_size": 32.0, "mean_absolute_difference_in_changes_between_members_as_percent_of_their_mean_size": 19.0}, "ωB97M-V on a cluster against r²SCAN+rVV10": {"on_each_member's_sign": {"agree": 2, "disagree": 0}, "on_each_pair's_order": {"agree": 1, "disagree": 0}, "mean_difference": 0.16, "mean_absolute_difference_as_percent_of_the_mean_size": 14.2, "mean_absolute_difference_in_changes_between_members_as_percent_of_their_mean_size": 6.3}}}, {"quantity": "the adsorption energy, in eV", "methods_and_checks": ["Plane-wave PAW DFT on slabs in VASP 6.6.1, with no zero-point terms. A learned potential proposed the structures, r²SCAN+rVV10 converged them, and any other method is a single point on those. Where 17 saddles from the same search were set against experiments, mostly for small molecules on silicon and metals, r²SCAN+rVV10's energy from the gas was off by 0.38 eV on average (70% of their mean size), and too low in 16. Against seven measured activation energies of eliminations from silanes, halodisilanes and germanes in the gas, r²SCAN+rVV10 with zero-point terms was off by 0.18 eV on average (8%), and missed our mark on the changes between like reactions (0.28 eV off, or about 100% of their mean size). On those molecules ωB97M-V (7%) and CCSD(T) (5%) met our marks. The highest step of one atom's removal didn't predict the measured activation energies of eight whole etches of Si and SiO₂, and missed our mark. Three of those, all by halogens or their atoms, had a stage for which no path to a stable product was found, and the other five were off by 0.8 eV on average (about 80%). These checks, and any counts of repeated searches, are from calculations in our DFT code, another code. The quickest 26 of 28 steps that were searched afresh in both codes had the same sort of outcome, though in one a search found only a part of the path. Their r²SCAN+rVV10 barriers and other energies differed by a mean 0.018 eV (under 2%), and by at most 0.05 eV but for two reaction energies (0.13 and 0.28 eV), whose searches probably found different products. The other 2 weren't compared. RPBE has no dispersion term, so can put a state that dispersion binds, as it does a large adsorbed molecule, far too high. The methods' agreement is therefore also counted without it. A value “on a cluster” is a hybrid's on the slab, corrected to the named method on a cluster that is cut from it, and so isn't independent of that hybrid's."], "members": [{"member": "to *Ge (a back bond)", "r²SCAN+rVV10": -0.27, "HSE06-D3(BJ)": -0.28, "rev-vdW-DF2": -0.25, "RPBE": 0.13, "ωB97M-V on a cluster": -0.29}, {"member": "to *GeH (a dimer bond)", "r²SCAN+rVV10": -0.27, "HSE06-D3(BJ)": -0.27, "rev-vdW-DF2": -0.26, "RPBE": 0.12}], "agreement": {"margin": 0.03, "all methods but RPBE and ωB97M-V on a cluster": {"on_each_member's_sign": {"agree": 2, "disagree": 0}, "on_each_pair's_order": {"agree": 0, "disagree": 0, "too_close_to_tell": 1}}, "all methods": {"on_each_member's_sign": {"agree": 0, "disagree": 2}, "on_each_pair's_order": {"agree": 0, "disagree": 0, "too_close_to_tell": 1}}, "HSE06-D3(BJ) against r²SCAN+rVV10": {"on_each_member's_sign": {"agree": 2, "disagree": 0}, "on_each_pair's_order": {"agree": 0, "disagree": 0, "too_close_to_tell": 1}, "mean_difference": -0.005, "mean_absolute_difference_as_percent_of_the_mean_size": 1.9, "mean_absolute_difference_in_changes_between_members_as_percent_of_their_mean_size": null}, "rev-vdW-DF2 against r²SCAN+rVV10": {"on_each_member's_sign": {"agree": 2, "disagree": 0}, "on_each_pair's_order": {"agree": 0, "disagree": 0, "too_close_to_tell": 1}, "mean_difference": 0.015, "mean_absolute_difference_as_percent_of_the_mean_size": 5.6, "mean_absolute_difference_in_changes_between_members_as_percent_of_their_mean_size": null}, "RPBE against r²SCAN+rVV10": {"on_each_member's_sign": {"agree": 0, "disagree": 2}, "on_each_pair's_order": {"agree": 0, "disagree": 0, "too_close_to_tell": 1}, "mean_difference": 0.395, "mean_absolute_difference_as_percent_of_the_mean_size": 146.3, "mean_absolute_difference_in_changes_between_members_as_percent_of_their_mean_size": null}}}, {"quantity": "the reaction energy, in eV", "methods_and_checks": ["Plane-wave PAW DFT on slabs in VASP 6.6.1, with no zero-point terms. A learned potential proposed the structures, r²SCAN+rVV10 converged them, and any other method is a single point on those. Where 17 saddles from the same search were set against experiments, mostly for small molecules on silicon and metals, r²SCAN+rVV10's energy from the gas was off by 0.38 eV on average (70% of their mean size), and too low in 16. Against seven measured activation energies of eliminations from silanes, halodisilanes and germanes in the gas, r²SCAN+rVV10 with zero-point terms was off by 0.18 eV on average (8%), and missed our mark on the changes between like reactions (0.28 eV off, or about 100% of their mean size). On those molecules ωB97M-V (7%) and CCSD(T) (5%) met our marks. The highest step of one atom's removal didn't predict the measured activation energies of eight whole etches of Si and SiO₂, and missed our mark. Three of those, all by halogens or their atoms, had a stage for which no path to a stable product was found, and the other five were off by 0.8 eV on average (about 80%). These checks, and any counts of repeated searches, are from calculations in our DFT code, another code. The quickest 26 of 28 steps that were searched afresh in both codes had the same sort of outcome, though in one a search found only a part of the path. Their r²SCAN+rVV10 barriers and other energies differed by a mean 0.018 eV (under 2%), and by at most 0.05 eV but for two reaction energies (0.13 and 0.28 eV), whose searches probably found different products. The other 2 weren't compared. RPBE has no dispersion term, so can put a state that dispersion binds, as it does a large adsorbed molecule, far too high. The methods' agreement is therefore also counted without it. A value “on a cluster” is a hybrid's on the slab, corrected to the named method on a cluster that is cut from it, and so isn't independent of that hybrid's."], "members": [{"member": "to *Ge (a back bond)", "r²SCAN+rVV10": 0.95, "HSE06-D3(BJ)": 1.01, "rev-vdW-DF2": 0.97, "RPBE": 1.36, "ωB97M-V on a cluster": 0.97}, {"member": "to *GeH (a dimer bond)", "note": "It's to the lowest product found. The path's own is +0.34 eV in r²SCAN+rVV10.", "r²SCAN+rVV10": 0.28, "HSE06-D3(BJ)": 0.3, "rev-vdW-DF2": 0.3, "RPBE": 0.7}], "agreement": {"margin": 0.03, "all methods but RPBE and ωB97M-V on a cluster": {"on_each_member's_sign": {"agree": 2, "disagree": 0}, "on_each_pair's_order": {"agree": 1, "disagree": 0}}, "all methods": {"on_each_member's_sign": {"agree": 2, "disagree": 0}, "on_each_pair's_order": {"agree": 1, "disagree": 0}}, "HSE06-D3(BJ) against r²SCAN+rVV10": {"on_each_member's_sign": {"agree": 2, "disagree": 0}, "on_each_pair's_order": {"agree": 1, "disagree": 0}, "mean_difference": 0.04, "mean_absolute_difference_as_percent_of_the_mean_size": 6.5, "mean_absolute_difference_in_changes_between_members_as_percent_of_their_mean_size": 6.0}, "rev-vdW-DF2 against r²SCAN+rVV10": {"on_each_member's_sign": {"agree": 2, "disagree": 0}, "on_each_pair's_order": {"agree": 1, "disagree": 0}, "mean_difference": 0.02, "mean_absolute_difference_as_percent_of_the_mean_size": 3.3, "mean_absolute_difference_in_changes_between_members_as_percent_of_their_mean_size": 0.0}, "RPBE against r²SCAN+rVV10": {"on_each_member's_sign": {"agree": 2, "disagree": 0}, "on_each_pair's_order": {"agree": 1, "disagree": 0}, "mean_difference": 0.415, "mean_absolute_difference_as_percent_of_the_mean_size": 67.5, "mean_absolute_difference_in_changes_between_members_as_percent_of_their_mean_size": 1.5}}}]}